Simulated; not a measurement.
{"formula": "InAlSe2", "space_group": "I4/mcm", "property": "optical response and colour of a metal", "method": {"name": "r²SCAN+rVV10", "program": "dft", "known_error": "In our tests on 21 metals, its reflectance near 633 nm missed the measured one by 4 percentage points in the median, but by 19 to 28 in copper, TiN and AuAl₂, and in an earlier test by 38 in VN."}, "notes": ["The spectrum is that of independent particles, without local fields or spin–orbit coupling. The free electrons' damping isn't calculated, but taken as 0.1 eV. The transitions between bands are smeared by 0.1 eV, and their lifetimes, which would smooth peaks and dips, are left out.", "A reflectance is a flat surface's at normal incidence, and the colour is that of its mirror reflection in daylight. They and ε are means over polarisations. The film is free-standing and has that mean ε, and the sunlight is AM1.5G. The sphere is far smaller than the wavelength, and a value for a range is a mean over photon energy.", "The lowest plasmon is taken as the first energy at which ε₁ rises through zero with an ε₂ under 2, or under 5 if that zero is sharp. The strongest peak of energy loss can lie far higher. Over 8 eV ε₁ often grazes zero, so the plasmon can be many eV wide, and another zero could have counted. Its energy hasn't been tested against measurement."], "values": {"unscreened_plasma_energy_of_free_electrons_eV": 1.55, "least_unscreened_plasma_energy_over_polarisations_eV": 1.02, "polarisation_of_plasmon_and_onset": "along c", "lowest_plasmon_eV": 15.65, "interband_onset_eV": null, "reflectance_percent": {"450 nm": 30, "550 nm": 28, "633 nm": 27, "650 nm": 27}, "permittivity_at_633_nm": {"ε1": 7.4, "ε2": 2.7}, "interband_ε2": {"0.5 eV": 14, "0.75 eV": 8.2, "1 eV": 5.1, "1.25 eV": 3.8, "1.5 eV": 3.1, "2 eV": 2.7, "3 eV": 4.8, "5 eV": 11}, "colour_CIELAB": {"L*": 60, "a*": -1, "b*": -3, "C*": 3}, "sunlight_absorbed_by_an_opaque_piece_percent": 70, "daylight_through_a_10_nm_film_percent": 66, "width_of_hyperbolic_range_eV": 0.0, "absorption_of_a_small_sphere_in_water_um2_per_um3": {"400 to 700 nm": 9.2, "700 to 1350 nm": 5.4}, "mean_interband_ε2_from_800_to_2500_nm": 6.3}, "structure": {"cell": {"a": 8.172, "c": 6.008}, "sites": [["In", "4c", 0, 0, 0], ["Al", "4b", 0, 0.5, 0.25], ["Se", "8h", 0.1608, 0.6608, 0]], "relaxed_in": "r²SCAN+rVV10", "starting_structure": "a calculated one from the Open Quantum Materials Database"}, "ground_state": {"method": "r²SCAN+rVV10", "program": "dft", "energy_above_hull_meV_per_atom": 0, "magnetic_order": "none"}, "notes_on_the_results": {"notes": ["The free electrons' plasma energy is 1.55 eV (1.0 across c and 2.3 along c). The plasmon is given for light polarised along c, where the crystal conducts best. That polarisation's ε₁ first rises through zero at 0.31 eV, but with an ε₂ of 48 that is too damped to count as a plasmon. The lowest zero that is sharp, or has little loss, is the plasmon at 15.65 eV.", "Up to 8 eV, the mean ε₂ of the transitions between bands has local peaks of 14 at 0.5 eV, 12 at 4.2 eV, 11 at 5.0 eV and 8.3 at 6.5 eV. For light polarised along c, the ε₂ of the transitions between bands is already over 1 at 0.3 eV, the lowest energy that is looked at, so no onset is given. A clear window, in which it stays under 1 just above the plasmon, is looked for only where the plasmon lies under 5 eV.", "Between 0.5 and 5 eV, a small sphere of it in water absorbs with its most prominent peak at 2.75 eV, where its cross-section for each volume is 13 μm² per μm³ and ε is 1.1 + 4.5i for the polarisation that absorbs most. By 5 eV that cross-section has risen further, to 31. The sphere's plasmon needs ε₁ near −3.5 and a small ε₂.", "From 5.07 eV to 6.10 eV, ε₁ is negative for one polarisation and positive for another, and that is the widest of several such stretches. But to count as hyperbolic it has to be larger in size than ε₂ in both, and no such range is 0.05 eV wide. Within that stretch it comes nearest at 5.72 eV, where ε is −1.3 + 7.6i across c and 3.2 + 8.5i along c.", "The remaining notes are on the crystal's structure and ground state.", "An estimate puts this formula's other structure higher. It rests on a stored DFT result in the DFT code's r²SCAN, shifted by a fit to the scale of the DFT code's r²SCAN+rVV10. Only the shift depends on a structure that a learned potential relaxed."]}, "run_times": {"this_property": ["r²SCAN+rVV10 single point with independent-particle optics (8 atoms, 7×7×7 k-mesh, 56 empty bands): 11 min on 4 vCPUs (AMD EPYC)."]}}